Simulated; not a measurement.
{"formula": "Y2CoB10", "space_group": "Pbam", "property": "surface energy and work function", "of": {"face": "(0 1 0)", "terminations": ["B, with Co at 0.44 Å beneath it as cut", "2 B, with Y at 0.22 Å beneath it as cut"]}, "method": {"name": "r²SCAN on a slab", "program": "dft", "known_error": "In our r²SCAN tests, work functions were 0.2 eV too low on average and up to 0.7 (37 faces of 16 crystals), and five elements' mean surface energies within 21% of measurement; compounds' are untested."}, "notes": ["The slab has no spin, so any moment that Co would take up at the face is left out.", "The surface stress is rough: in our test on one face of a metal, it went from 0.8 to 1.9 N/m with the mesh and the thickness.", "The cut breaks 34.9 Y–B (2.84 to 2.94 Å), 13.1 B–B (1.76 Å), 13.1 Co–B (2.06 to 2.08 Å), 8.7 Y–Co (3.03 Å) and 4.4 Y–Y (3.68 Å) bonds per nm², for the two new faces together.", "The slab's two sides differ, so its energy and stress are their means, and any pair of numbers is in the order of the terminations.", "The slab is bare and stoichiometric. A learned potential (PET-OMat) chose its cut and starting positions, from which r²SCAN relaxed it, with its middle held. A reconstruction may have been missed, and no other thickness was tried."], "values": {"mean_surface_energy_J_per_m2": 2.61, "work_function_eV": [4.61, 3.93], "mean_tensile_surface_stress_averaged_over_directions_N_per_m": 1.0, "outer_atoms_move_out_from_slab_middle_A": [{"B": -0.33}, {"B": -0.23}]}, "structure": {"cell": {"a": 5.533, "b": 11.05, "c": 4.138}, "sites": [["Y", "4g", 0.2001, 0.367, 0], ["Co", "2b", 0, 0, 0.5], ["B", "4h", 0.0286, 0.1857, 0.5], ["B", "4h", 0.1284, 0.5399, 0.5], ["B", "4h", 0.1595, 0.6981, 0.5], ["B", "8i", 0.1995, 0.1128, 0.2004]], "relaxed_in": "r²SCAN", "starting_structure": "a calculated one from the Alexandria database", "slab": {"atoms": 26, "thickness_A": 11.0, "surface_cell": {"a": 4.14, "b": 5.53, "gamma": 90.0}}}, "ground_state": {"method": "r²SCAN", "program": "dft", "energy_above_hull_meV_per_atom": 0, "magnetic_order": "none"}, "notes_on_the_results": {"notes": ["Another cut of this face gives 2.66 J/m², as the mean of its two sides.", "Another cut of this face gives 2.82 J/m²."]}, "run_times": {"this_property": ["The learned potential PET-OMat, first guess at the structure, which DFT may not use (26 atoms): 10 s on 4 vCPUs (AMD EPYC).", "The learned potential PET-OMat, screening and relaxations of candidate slabs, 4 runs: from 65 s (at most 112 atoms, 1 face) to 5.6 min (at most 112 atoms, 12 faces) on 16 vCPUs, summing to 14 min.", "r²SCAN relaxation in a fixed cell, 6 runs (cell with vacuum): from 17 s (26 atoms, 63 k-points, 6 steps) to 3.6 min (130 atoms, 16 k-points, 7 steps) on 16 vCPUs (Intel Xeon), summing to 8.8 min.", "r²SCAN single point, 10 runs: from 23 s (26 atoms, 140 k-points, cell with vacuum) to 3.2 min (104 atoms, 35 k-points, cell with vacuum) on 16 vCPUs, summing to 15 min.", "Together these used 10 vCPU-hours.", "These runs were for 6 cuts of its faces together."]}}